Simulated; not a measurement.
{"formula": "NdCo2In", "space_group": "Pmma", "property": "magnetic ground state among collinear orders", "method": {"name": "r²SCAN", "program": "our DFT code", "known_error": "On metals of V to Ni other than oxides and halides in our tests, it told rightly whether a magnet has a net moment or is an antiferromagnet in 82 of 96, made strong magnets' net moments 14% too large on average, and gave moments to 13 of 22 that have no magnetic order. Its competing phases and elements may have used one too. Put on one zero, their energies agreed within 0.13 meV per atom in nine of ten, but about one magnetic run in fifty ended in another state."}, "notes": ["The moments are spins alone, and a site's is that within a sphere whose radius is about 0.4 of its atom's shortest bond.", "A label such as Co1 counts that element's sites, in the structure's order.", "Moments that are too large can reverse the polarisation's sign, as they do in iron.", "Nd is calculated as trivalent, with its 4f electrons held in the core, so their moment and levels are left out. Its PAW file is pslibrary's, regenerated with an added f projector that was set by agreement with VASP.", "r²SCAN puts the magnetic metals Cr, Fe and Co too low in energy beside many of their compounds, so one that has been made can seem unstable, most of all where that element is among its competing phases.", "In our tests r²SCAN made most magnetic metals' net moments too large, a few by over half. A weak moment can be several times too large, and even a large one may not be real."], "caution": "Some of these results are doubtful; see the notes after them.", "values": {"magnetic_order_without_4f_moments": "ferromagnetic", "kind_of_order_is_decided_in_this_method": false, "net_moment_without_4f_moments_μB_per_formula_unit": 3.67, "magnetisation_without_4f_moments_T": 0.55, "site_moments_without_4f_moments_μB": {"Co1": 2.02, "Co2": 1.84}, "spin_polarisation_at_fermi_level_percent_without_4f_moments": -16, "list_of_orders": [{"order": "parallel spins", "energy_meV_per_magnetic_atom": 0}, {"order": "spins opposed in none of the Co1–Co2 pairs at 2.45 Å, none of the Co2–Co2 pairs at 2.78 Å and all at 6.91 Å", "energy_meV_per_magnetic_atom": 1.0}, {"order": "spins opposed in 1/4 of the Co1–Co2 pairs at 2.45 Å, half of the Co2–Co2 pairs at 2.78 Å and half at 6.91 Å", "energy_meV_per_magnetic_atom": 133}, {"order": "spins opposed in all of the Co1–Co2 pairs at 2.45 Å, none of the Co2–Co2 pairs at 2.78 Å and none at 6.91 Å (1.1 to 1.6 μB on Co)", "energy_meV_per_magnetic_atom": 328}]}, "structure": {"cell": {"a": 5.136, "b": 4.026, "c": 7.486}, "sites": [["Nd", "2e", 0.25, 0, 0.2993], ["Co", "2b", 0, 0.5, 0], ["Co", "2e", 0.25, 0, 0.9281], ["In", "2f", 0.25, 0.5, 0.6666]], "relaxed_in": "r²SCAN", "starting_structure": "a calculated one from the Materials Project"}, "ground_state": {"method": "r²SCAN", "program": "our DFT code", "energy_above_hull_meV_per_atom": 72}, "notes_on_the_results": {"notes": ["By their coarse meshes of k-points, the list's energies can be several meV off.", "The polarisation is averaged over about 0.1 eV, and is negative since it favours the minority spin.", "The magnetic order is undecided, since the lowest states are too close to rank with confidence. One of them has opposed spins and no net moment, and the values are for another.", "This is the lowest state found from 20 collinear starts. The list's distances and energies, per Co, are from rougher runs with fewer k-points, on the structure relaxed from parallel spins. With the two compared states relaxed and with the full k-points, the best other state lies 0.4 meV per Co higher. The list leaves out further states, from +148 up."]}}